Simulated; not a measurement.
{"formula": "Sr2LaTaN4", "space_group": "Pmn2_1", "property": "refractive index and optical absorption", "method": {"name": "r²SCAN by independent particles, moved to HSE06's gap, without excitons, local fields, phonons or spin–orbit coupling", "program": "dft", "known_error": "In our tests on 54 crystals with direct gaps over 1.2 eV, it missed the refractive index measured below the gap by 3% on average, while Abbe numbers were about a quarter too high, and absorption near the edge was often only half the measured."}, "notes": ["r²SCAN misplaces the f levels of La, so the transitions from or to them are unreliable.", "The onsets share the error of HSE06's gap. In our tests on 150 semiconductors to which it gave 1 to 4 eV, HSE06 missed the measured gap by 0.3 eV on average, and was up to about 1 eV too narrow in ionic ones.", "Coordinates of k are in the reciprocal axes of the conventional cell.", "The remaining notes are on the crystal's structure and ground state.", "The gap in r²SCAN is typically 20 to 30% too narrow, by our tests."], "values": {"refractive_index_at_long_wavelengths": 2.3, "electronic_permittivity": 5.29, "refractive_index_at_589_nm": 2.42, "refractive_index_at_589_nm_by_polarisation": {"along a": 2.47, "along b": 2.39, "along c": 2.4}, "birefringence_at_long_wavelengths": 0.057, "birefringence_at_589_nm": 0.085, "abbe_number": 14, "onset_of_direct_absorption_at_1_per_μm_eV": 3.16, "onset_above_band_gap_eV": 0.38, "onset_of_direct_absorption_at_10_per_μm_eV": 3.55, "direct_absorption_at_589_nm_per_μm": 0, "efficiency_of_an_ideal_solar_cell_0.5_μm_thick_by_direct_absorption_percent": 3.0}, "structure": {"cell": {"a": 7.745, "b": 7.073, "c": 5.701}, "sites": [["Sr", "4b", 0.2449, 0.167, 0], ["La", "2a", 0, 0.3609, 0.4941], ["Ta", "2a", 0, 0.6735, 0.9721], ["N", "2a", 0, 0.405, 0.0621], ["N", "2a", 0, 0.6662, 0.6345], ["N", "4b", 0.2183, 0.8053, 0.0495]], "relaxed_in": "r²SCAN", "starting_structure": "a calculated one from the Alexandria database"}, "ground_state": {"method": "r²SCAN", "program": "dft", "energy_above_hull_meV_per_atom": 18, "magnetic_order": "none"}, "notes_on_the_results": {"notes": ["Every transition is moved up by 0.65 eV, which makes the least direct gap 2.80 eV, as in HSE06. That is also its band gap, to within 0.02 eV.", "The transition across r²SCAN's least direct gap, at the zone-boundary point k = (0, 0.5, 0), is forbidden or nearly so: its Kane energy 2|p|²/m is under 0.01 eV. The first transition at that point whose mean Kane energy is 1 eV or more lies 1.85 eV higher.", "Direct absorption that is under 1 per μm, but can still matter in a thick piece, begins at the least direct gap of 2.80 eV.", "Some polarisation reaches 1 per μm at 3.11 eV, and at 3.31 eV all of them do, a spread of 0.20 eV. By axis, it is first reached at 3.13 eV along a, 3.31 eV along b and 3.11 eV along c.", "Up to 10 eV, the mean ε₂, smoothed, has peaks of 7.5 at 5.5 eV and 4.7 at 9.0 eV.", "Sunlight (AM1.5G) offers 3.3 mA/cm² above the band gap of 2.78 eV, of which a film 500 nm thick on a mirror, with no reflection at its front, absorbs 1.3. With only the radiative loss of a perfect absorber with that gap, a film's efficiency would be 3.0%."]}, "run_times": {"this_property": ["HSE06 single point with band energies (16 atoms, 36 k-points, bands at 6 k-points): 27 s on 16 vCPUs (AMD EPYC).", "r²SCAN single point with independent-particle optics, 2 runs (16 atoms, 54 k-points): 47 s (1 k-point for the optics, 80 empty bands) and 11 min (115 empty bands) on 4 vCPUs (AMD EPYC).", "Together these used 56 vCPU-minutes."]}}